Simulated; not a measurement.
{"formula": "LiSrAl3N4", "space_group": "P-1", "property": "relaxed structure and ground state", "method": {"name": "vdW-DF3-opt2", "program": "VASP 6.6.1", "in_general": "The crystal is relaxed with density functional theory in VASP, a plane-wave PAW code, using vdW-DF3-opt2, a nonlocal van der Waals functional, with spin. DFT starts from a learned potential's guess (PET-MAD or PET-OMat) where that lies near the starting structure, and from the starting structure too where the guess goes far. A few collinear magnetic orders are tried wherever a moment survives, and the relaxation keeps the starting symmetry unless such an order lowers it. All this is at 0 K, for perfectly ordered crystals, without zero-point energy, spin–orbit coupling or a Hubbard U. VASP gives the energies, forces and stresses, and our own optimiser moves the atoms and the cell, with the stress corrected for the finite cutoff."}, "values": {"volume_Å3_per_atom": 11.51, "density_g_per_cm3": 3.71, "formation_energy_eV_per_atom": -1.352, "band_gap_eV": 2.91, "least_direct_gap_eV": 3.14, "magnetic_order": "none"}, "structure": {"cell": {"a": 5.845, "b": 7.478, "c": 9.929, "alpha": 83.61, "beta": 76.84, "gamma": 79.58}, "sites": [["Li", "2i", 0.0336, 0.176, 0.3865], ["Li", "2i", 0.2932, 0.3186, 0.8551], ["Sr", "2i", 0.4775, 0.1156, 0.1285], ["Sr", "2i", 0.4962, 0.3664, 0.3727], ["Al", "2i", 0.0312, 0.9385, 0.1248], ["Al", "2i", 0.052, 0.454, 0.6236], ["Al", "2i", 0.0618, 0.7027, 0.8674], ["Al", "2i", 0.3195, 0.057, 0.5999], ["Al", "2i", 0.3252, 0.5596, 0.102], ["Al", "2i", 0.3311, 0.7928, 0.3527], ["N", "2i", 0.1178, 0.4152, 0.2212], ["N", "2i", 0.1288, 0.1448, 0.9951], ["N", "2i", 0.1506, 0.6331, 0.4721], ["N", "2i", 0.1576, 0.9083, 0.7384], ["N", "2i", 0.3044, 0.7914, 0.1666], ["N", "2i", 0.3312, 0.2954, 0.6443], ["N", "2i", 0.3385, 0.0254, 0.4102], ["N", "2i", 0.3479, 0.568, 0.9073]], "relaxed_in": "vdW-DF3-opt2", "starting_structure": "a calculated one from the Materials Project", "before_relaxation": {"space_group": "P-1", "cell": {"a": 5.885, "b": 7.531, "c": 9.998, "alpha": 83.58, "beta": 76.82, "gamma": 79.55}, "sites": [["Li", "2i", 0.0327, 0.1745, 0.3875], ["Li", "2i", 0.2906, 0.3201, 0.8559], ["Sr", "2i", 0.4762, 0.1165, 0.1283], ["Sr", "2i", 0.4975, 0.3653, 0.3737], ["Al", "2i", 0.0309, 0.9382, 0.1246], ["Al", "2i", 0.052, 0.4543, 0.6234], ["Al", "2i", 0.0642, 0.7037, 0.867], ["Al", "2i", 0.3211, 0.0572, 0.6], ["Al", "2i", 0.3244, 0.559, 0.1023], ["Al", "2i", 0.3319, 0.7915, 0.3521], ["N", "2i", 0.1137, 0.4163, 0.2202], ["N", "2i", 0.1263, 0.1449, 0.9961], ["N", "2i", 0.1512, 0.6319, 0.4711], ["N", "2i", 0.1591, 0.9097, 0.7389], ["N", "2i", 0.302, 0.7906, 0.1673], ["N", "2i", 0.3308, 0.2953, 0.644], ["N", "2i", 0.338, 0.0226, 0.4116], ["N", "2i", 0.3492, 0.5691, 0.9077]]}}, "notes_on_the_results": {"notes": ["Relaxed LiSrAl₃N₄: space group P-1, 36 atoms in the primitive cell, 11.51 Å³ per atom, 3.71 g/cm³", "Neighbours: Li1 and Li2 have 4 N at 1.98 to 2.33 Å [LiN₄, with angles of 89 to 122°]. Sr1 and Sr2 have 8 N at 2.64 to 2.98 Å [SrN₈ cube]. Al1 and Al4 have 4 N at 1.86 to 1.98 Å and 2 Al at 2.63 to 2.65 Å [AlN₄, with angles of 93 to 120°]. Al2, Al3, Al5 and Al6 have 4 N at 1.87 to 1.97 Å and 1 Al at 2.63 to 2.65 Å [AlN₄, with angles of 93 to 120°]. N1, N3 and N8 have 3 Al at 1.88 to 1.96 Å, 1 Li at 2.09 to 2.33 Å and 2 Sr at 2.67 to 2.90 Å. N2, N4, N6 and N7 have 3 Al at 1.86 to 1.98 Å, 1 Li at 1.98 to 2.08 Å and 2 Sr at 2.64 to 2.87 Å. N5 has 3 Al (1 at 1.87 and 2 at 1.89 Å), 1 Li at 2.32 Å and 2 Sr at 2.75 and 2.98 Å. The shortest Li–Al distance is 2.69 Å, Sr–Al 3.10 Å, Sr–Sr 3.17 Å, Li–Sr 3.21 Å and Li–Li 3.29 Å.", "Formation energy: −1.352 eV per atom, from bcc Li (space group Im-3m), fcc Sr (space group Fm-3m), fcc Al (space group Fm-3m) and N₂ molecules.", "Magnetism: no moments survive from a start with parallel spins.", "Band gap (vdW-DF3-opt2): 2.91 eV, indirect, from a point near k = (0.13, 0.32, 0.5) to the zone-boundary point k = (0.5, 0.5, 0.5). The least direct gap is 3.14 eV, at a point near k = (0.24, 0.4, 0.53). Here k is in the reciprocal axes of the conventional cell."]}, "run_times": {"this_calculation": ["The learned potential PET-MAD, first guess at the structure, which DFT may not use (36 atoms): 16 s on 4 vCPUs (AMD EPYC).", "VASP, vdW-DF3-opt2 single point, 2 runs (36 atoms): 3.3 min (12 k-points, spin-polarised, light settings) and 4.6 min (60 k-points) on 32 vCPUs.", "The learned potential PET-OMat, finite-difference Hessian to precondition DFT's relaxation (36 atoms): 20 s on 4 vCPUs (AMD EPYC).", "VASP, vdW-DF3-opt2 relaxation (36 atoms, 12 k-points, 3 steps): 3.0 min on 32 vCPUs (Intel Xeon).", "VASP, vdW-DF3-opt2 single point with band energies (36 atoms, 30 k-points, bands at 200 k-points): 10 min on 32 vCPUs (Intel Xeon).", "Together these used 11 vCPU-hours."]}}